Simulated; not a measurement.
{"formula": "CsRbNaSb", "space_group": "P-3m1", "property": "effective masses", "method": {"name": "r²SCAN+rVV10 without spin–orbit coupling or phonons, as the bare bands' conductivity masses, averaged over each edge's carriers at 300 K", "program": "The DFT code and BoltzTraP2 26.3.1", "known_error": "In our tests against HSE06 with spin–orbit coupling, r²SCAN's mean masses were 8% off for the electrons of 12 semiconductors and 13% off for the holes of nine, which were mostly too light."}, "notes": ["A carrier's mass is the harmonic mean over directions.", "The distance to the next band is the least at one k-point, among the states within 0.1 eV of the edge.", "Spin–orbit coupling on its heavy atoms can change the masses markedly.", "Spin–orbit coupling splits a degenerate valence top, and can make the holes' density-of-states mass lighter.", "The remaining notes are on the crystal's structure and ground state.", "Without spin–orbit coupling, a narrow gap in r²SCAN+rVV10 of a compound of Sb, Te, Hg or Tl can be too wide as well as too narrow.", "With spin–orbit coupling a gap in r²SCAN+rVV10 is usually too narrow, so it needn't be nearer the real one than the gap without."], "structure": {"cell": {"a": 5.722, "c": 11.974}, "sites": [["Cs", "2d", "1/3", "2/3", 0.0886], ["Rb", "2d", "1/3", "2/3", 0.4167], ["Na", "2c", 0, 0, 0.2646], ["Sb", "2d", "1/3", "2/3", 0.7398]], "relaxed_in": "r²SCAN+rVV10", "starting_structure": "a calculated one from the Open Quantum Materials Database"}, "values": {"electron_mass_mₑ": 0.19, "electron_masses_by_direction_mₑ": {"in the ab plane": 0.17, "along c": 0.24}, "electron_density_of_states_mass_mₑ": 0.18, "effective_density_of_conduction_states_at_300_K_per_cm3": 2e+18, "conduction_bottom_at": "Γ", "distance_to_the_next_conduction_band_eV": 1.66, "hole_mass_mₑ": 2.8, "hole_masses_by_direction_mₑ": {"in the ab plane": 2.8, "along c": 2.8}, "hole_density_of_states_mass_mₑ": 5.2, "effective_density_of_valence_states_at_300_K_per_cm3": 2.9e+20, "valence_top_at": "Γ", "distance_to_the_next_valence_band_eV": 0.0}, "ground_state": {"method": "r²SCAN+rVV10", "program": "dft", "energy_above_hull_meV_per_atom": 2, "magnetic_order": "none"}, "notes_on_the_results": {"notes": ["Two bands meet at the valence top, to within 5 meV."]}, "run_times": {"this_property": ["r²SCAN+rVV10 single point with band energies, 2 runs (8 atoms, 72 k-points): 12 s (bands at 28 k-points) and 12 s (bands at 36 k-points) on 4 vCPUs (AMD EPYC).", "r²SCAN+rVV10 single point with band energies, 4 runs (8 atoms, 72 k-points): from 7 s (bands at 91 k-points) to 13 s (bands at 320 k-points) on 16 vCPUs (AMD EPYC), summing to 37 s.", "BoltzTraP2, band interpolation and Boltzmann transport (8 atoms, 6 bands, 280 irreducible k-points): 16 s on 4 vCPUs (Intel Xeon).", "Together these used 13 vCPU-minutes."]}}